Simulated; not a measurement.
{"formula": "Y2GaGe", "space_group": "P2_1/m", "property": "relaxed structure and formation energy", "method": {"name": "r²SCAN", "program": "dft", "known_error": "On alloys and other crystals with few anions or none in our tests, it missed measured formation enthalpies by 0.05 eV per atom and volumes by 1.5% on average. Its competing phases and elements may have used any of our builds. Put on one zero, their energies agreed within 0.13 meV per atom in nine of ten, but about one magnetic run in fifty ended in another state."}, "notes": ["A learned potential took the relaxation's first steps, and DFT finished it. No distortion of lower symmetry was looked for, except any that an order of spins or orbitals brings, so the crystal may be unstable against one.", "In our tests the cohesive energies of 22 transition metals missed by 0.4 eV per atom on average, and a compound carries its elements' errors in proportion.", "The states at the Fermi level are averaged over about 0.1 eV.", "A label such as Y1 counts that element's sites, in the structure's order.", "The formation energy is relative to hcp Y (ferromagnetic in r²SCAN, unlike the real metal; the moments lower that metal by about 40 meV per Y atom), α-Ga and diamond Ge.", "Our list of phases has no other structure of this formula, so none was compared."], "values": {"formation_energy_eV_per_atom": -0.915, "energy_above_hull_meV_per_atom": 0, "cohesive_energy_eV_per_atom": 4.65, "band_gap_eV": 0.0, "states_at_fermi_level_per_eV_per_atom": 0.35, "unenhanced_sommerfeld_coefficient_mJ_per_K2_per_mol_of_atoms": 0.82, "density_g_per_cm3": 5.72, "volume_Å3_per_atom": 23.22, "magnetic_order": "antiferromagnetic", "kind_of_order_is_decided_in_this_method": true, "net_moment_μB_per_formula_unit": 0.0, "dimensions_of_bonding": 3, "is_polar": false, "nearest_neighbours_Å": {"Ga–Ge": 2.6, "Y–Ge": 3.0}, "neighbours": {"Y1": "3 Ge (2 at 3.01 and 1 at 3.20 Å), 4 Ga (2 at 3.03, 1 at 3.04 and 1 at 3.19 Å) and 6 Y (2 at 3.62, 2 at 3.77 and 2 at 3.80 Å)", "Y2": "4 Ge (2 at 3.00, 1 at 3.05 and 1 at 3.19 Å), 3 Ga (2 at 3.02 and 1 at 3.19 Å) and 6 Y (2 at 3.63, 2 at 3.75 and 2 at 3.77 Å)", "Ga": "2 Ge at 2.60 Å (100° apart) and 7 Y at 3.02 to 3.19 Å", "Ge": "2 Ga at 2.60 Å (100° apart) and 7 Y at 3.00 to 3.20 Å"}, "shortest_distances_of_other_pairs_Å": {"Ga–Ga": 3.98, "Ge–Ge": 3.98}, "lowest_mixture_of_other_formulas": [{"formula": "Y4Ge3", "space_group": "I-43d", "share_of_atoms": 0.583, "formation_energy_eV_per_atom": -1.013, "structure_is_by_analogy": true}, {"formula": "YGa2", "space_group": "P6/mmm", "share_of_atoms": 0.25, "formation_energy_eV_per_atom": -0.773, "structure_is_from": "the Materials Project"}, {"formula": "YGa", "space_group": "Cmcm", "share_of_atoms": 0.167, "formation_energy_eV_per_atom": -0.764, "structure_is_from": "the Materials Project"}], "energy_above_that_mixture_meV_per_atom": -3}, "structure": {"cell": {"a": 5.813, "b": 3.983, "c": 8.434, "beta": 107.99}, "sites": [["Y", "2e", 0.2079, 0.25, 0.428], ["Y", "2e", 0.7125, 0.25, 0.9314], ["Ga", "2e", 0.6323, 0.25, 0.2888], ["Ge", "2e", 0.136, 0.25, 0.7892]], "relaxed_in": "r²SCAN", "before_relaxation": {"source": "a calculated one from the Open Quantum Materials Database", "space_group": "P2_1/m", "cell": {"a": 5.82, "b": 4.004, "c": 8.453, "beta": 107.83}, "sites": [["Y", "2e", 0.2063, 0.25, 0.4278], ["Y", "2e", 0.7115, 0.25, 0.9319], ["Ga", "2e", 0.6297, 0.25, 0.2905], ["Ge", "2e", 0.1333, 0.25, 0.7904]]}}, "notes_on_the_results": {"notes": ["The hull is built from a list of measured and predicted phases of these elements, in the same method. Most of those were relaxed by a learned potential and then loosely by DFT, which in a few left the potential's cell as it was. Unlike the crystal, the competing phases and elements weren't searched for opposed orders of spins that no one atom holds, which could lower some of them.", "The relaxed crystal is itself among the listed phases, one from OQMD.", "Each spin is spread over several atoms or lies between them. The spin density's absolute value adds up to 0.62 μB per formula unit, and the moments within atomic spheres, without their signs, to 0.23. The state that counts as parallel spins has a net moment of 0.45 μB per formula unit. DFT often gives a metal weak moments that the real one lacks, so this one's may not be real."]}, "run_times": {"relaxation_and_ground_state": ["The learned potential PET-MAD, first guess at the structure, which DFT may not use (8 atoms): 12 s on 4 vCPUs (AMD EPYC).", "r²SCAN single point, 9 runs (8 atoms): from 11 s (168 k-points, light settings) to 85 s (168 k-points, spin-polarised, light settings) on 4 vCPUs (AMD EPYC), summing to 5.8 min.", "r²SCAN single point, 5 runs: from 8 s (8 atoms, 486 k-points) to 25 s (8 atoms, 486 k-points, spin-polarised) on 16 vCPUs (AMD EPYC), summing to 77 s.", "r²SCAN relaxation, 2 runs (8 atoms, 240 k-points, 5 steps): 11 s and 25 s (spin-polarised) on 16 vCPUs (AMD EPYC).", "r²SCAN single point, 22 runs (spin-polarised): from 16 s (8 atoms, 96 k-points, light settings) to 14 min (16 atoms, 48 k-points, light settings) on 4 vCPUs (Intel Xeon), summing to 45 min.", "r²SCAN single point, 2 runs (16 atoms, 576 k-points, spin-polarised): 87 s to 2.1 min each on 16 vCPUs (Intel Xeon).", "r²SCAN relaxation (16 atoms, 270 k-points, spin-polarised, 5 steps): 59 s on 16 vCPUs (Intel Xeon).", "r²SCAN single point with band energies (16 atoms, 270 k-points, bands at 190 k-points, spin-polarised): 77 s on 16 vCPUs (Intel Xeon).", "Together these used 5.4 vCPU-hours."]}}